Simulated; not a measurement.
{"formula": "WPd3", "space_group": "Pmmn", "property": "relaxed structure and formation energy", "method": {"name": "r²SCAN", "program": "dft", "known_error": "On alloys and other crystals with few anions or none in our tests, it missed measured formation enthalpies by 0.05 eV per atom and volumes by 1.5% on average. Its competing phases and elements may have used any of our builds. Put on one zero, their energies agreed within 0.13 meV per atom in nine of ten, but about one magnetic run in fifty ended in another state."}, "notes": ["A learned potential took the relaxation's first steps, and DFT finished it. No distortion of lower symmetry was looked for, except any that an order of spins or orbitals brings, so the crystal may be unstable against one.", "The values with spin–orbit coupling rest on a further run, with no atom moved. All the others leave it out.", "The hull is built from a list of measured and predicted phases of these elements, in the same method. Most of those were relaxed by a learned potential and then loosely by DFT, which in a few left the potential's cell as it was.", "In our tests the cohesive energies of 22 transition metals missed by 0.4 eV per atom on average, and a compound carries its elements' errors in proportion.", "The states at the Fermi level are averaged over about 0.1 eV.", "A label such as Pd1 counts that element's sites, in the structure's order.", "The formation energy is relative to bcc W and fcc Pd (ferromagnetic in r²SCAN, unlike the real metal; the moments lower that metal by about 10 meV per Pd atom)."], "structure": {"origin_choice": 2, "cell": {"a": 4.552, "b": 5.404, "c": 4.814}, "sites": [["W", "2a", 0.25, 0.25, 0.1589], ["Pd", "2b", 0.25, 0.75, 0.15], ["Pd", "4e", 0.25, 0, 0.6619]], "relaxed_in": "r²SCAN", "before_relaxation": {"source": "a calculated one from the Alexandria database", "space_group": "Pmmn", "origin_choice": 2, "cell": {"a": 4.586, "b": 5.46, "c": 4.858}, "sites": [["W", "2a", 0.25, 0.25, 0.1594], ["Pd", "2b", 0.25, 0.75, 0.1504], ["Pd", "4e", 0.25, 0, 0.6623]]}}, "values": {"formation_energy_eV_per_atom": -0.014, "energy_above_hull_meV_per_atom": 77, "cohesive_energy_eV_per_atom": 5.08, "band_gap_eV": 0.0, "states_at_fermi_level_per_eV_per_atom": 0.62, "unenhanced_sommerfeld_coefficient_mJ_per_K2_per_mol_of_atoms": 1.46, "density_g_per_cm3": 14.11, "volume_Å3_per_atom": 14.8, "magnetic_order": "none", "formation_energy_with_spin_orbit_eV_per_atom": -0.007, "band_gap_with_spin_orbit_eV": 0.0, "states_at_fermi_level_with_spin_orbit_per_eV_per_atom": 0.64, "dimensions_of_bonding": 3, "is_polar": false, "nearest_neighbours_Å": {"Pd–Pd": 2.7, "W–Pd": 2.7}, "neighbours": {"W": "12 Pd at 2.70 to 2.78 Å [anticuboctahedron]", "Pd1": "4 W (2 at 2.70 and 2 at 2.72 Å) and 8 Pd (2 at 2.71, 4 at 2.80 and 2 at 2.81 Å) [anticuboctahedron]", "Pd2": "8 Pd at 2.70 to 2.81 Å and 4 W (1 at 2.75, 1 at 2.77 and 2 at 2.78 Å) [anticuboctahedron]"}, "shortest_distances_of_other_pairs_Å": {"W–W": 3.85}, "lowest_mixture_of_other_formulas": [{"formula": "WPd8", "space_group": "I4/mmm", "share_of_atoms": 0.844, "formation_energy_eV_per_atom": -0.107, "structure_is_from": "Alexandria"}, {"formula": "W", "share_of_atoms": 0.156}], "energy_above_that_mixture_meV_per_atom": 77}, "notes_on_the_results": {"notes": ["Another structure of this formula, one from the Materials Project in space group I4/mmm, lies 20 meV per atom above the crystal.", "No lower state came from starting with parallel or opposed spins."]}, "run_times": {"relaxation_and_ground_state": ["The learned potential PET-MAD, first guess at the structure, which DFT may not use (8 atoms): 14 s on 4 vCPUs (AMD EPYC).", "r²SCAN single point, 7 runs (8 atoms): from 12 s (256 k-points, light settings) to 37 s (256 k-points, spin-polarised, light settings) on 4 vCPUs (Intel Xeon), summing to 2.7 min.", "r²SCAN single point, 4 runs (16 atoms, 128 k-points, spin-polarised, light settings): 12 to 19 s each on 16 vCPUs, summing to 58 s.", "r²SCAN relaxation (8 atoms, 300 k-points, 5 steps): 11 s on 16 vCPUs (Intel Xeon).", "r²SCAN single point with band energies (8 atoms, 360 k-points, bands at 320 k-points): 13 s on 16 vCPUs (Intel Xeon).", "r²SCAN single point with density of states (8 atoms, 192 k-points, 1,536-point k-mesh for the density of states): 8 s on 16 vCPUs (AMD EPYC).", "r²SCAN+SOC single point with density of states (8 atoms, 192 k-points, 1,536-point k-mesh for the density of states): 23 s on 16 vCPUs (AMD EPYC).", "Together these used 42 vCPU-minutes."]}}